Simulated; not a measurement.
{"formula": "SiO2", "space_group": "C2/m", "property": "surface energy and band edges", "of": {"face": "(0 0 1)", "terminations": ["half a plane of O, with 2 Si at 0.90 Å beneath it as cut", "half a plane of O, with 2 Si at 0.91 Å beneath it as cut"]}, "method": {"name": "r²SCAN on a slab, with HSE06 for the band edges that are marked so", "program": "dft", "known_error": "In our tests on ten faces, ionisation energies were on average 0.4 eV off in HSE06 and 0.8 in r²SCAN, and up to 1.1 and 1.7 too low (MgO), and seven faces' affinities 0.3 and 0.4 eV off on average, and up to 0.9 and 1.2; the surface energy is untested."}, "notes": ["The cut parts groups that share a corner in the crystal, and leaves the bridging O on only one of them. Such a face may bond again in a way that wasn't found, and lie much lower.", "The band edges are the crystal's own, and leave out the face's states in the gap, which either side may hold.", "The cut leaves half of one plane on each side, and a face that ends in a whole plane can have very different values.", "The cut breaks 5.1 Si–O (1.60 Å) bonds per nm², for the two new faces together.", "The slab's two sides differ, so its energy and stress are their means, and any pair of numbers is in the order of the terminations.", "The slab is bare and stoichiometric. A learned potential (PET-OMat) chose its cut and starting positions, from which r²SCAN relaxed it, with its middle held. A reconstruction may have been missed.", "The remaining notes are on the crystal's structure and ground state.", "A real form can lie above another if it is made at high pressure or temperature. DFT can also misrank two forms, as r²SCAN puts rutile above anatase, and hcp Co above bcc.", "The gap in r²SCAN is typically 20 to 30% too narrow, by our tests."], "caution": "Some of these results are doubtful; see the notes after them.", "structure": {"cell": {"a": 10.447, "b": 15.105, "c": 8.938, "beta": 105.59}, "sites": [["Si", "8j", 0.0976, 0.1023, 0.3108], ["Si", "8j", 0.148, 0.2557, 0.1051], ["Si", "8j", 0.1958, 0.1025, 0.6702], ["O", "4e", 0.25, 0.25, 0], ["O", "4g", 0, 0.2745, 0], ["O", "4i", 0.1197, 0, 0.2728], ["O", "4i", 0.2373, 0, 0.7037], ["O", "8j", 0.0591, 0.122, 0.7166], ["O", "8j", 0.1541, 0.163, 0.1961], ["O", "8j", 0.1761, 0.1241, 0.4886], ["O", "8j", 0.1886, 0.3358, 0.228]], "relaxed_in": "r²SCAN", "starting_structure": "a measured one from the Crystallography Open Database", "slab": {"atoms": 108, "thickness_A": 25.8, "surface_cell": {"a": 9.18, "b": 9.18, "gamma": 110.7}}}, "values": {"mean_surface_energy_J_per_m2": 1.43, "ionisation_energy_eV": [9.68, 9.67], "electron_affinity_eV": [3.36, 3.35], "ionisation_energy_hse06_eV": [10.6, 10.58], "electron_affinity_hse06_eV": [3.26, 3.24], "filled_surface_states_above_valence_top_eV": 1.48, "empty_surface_states_below_conduction_bottom_eV": 0.14, "mean_tensile_surface_stress_averaged_over_directions_N_per_m": -0.1, "outer_atoms_move_out_from_slab_middle_A": [{"O": -0.33}, {"O": -0.36}]}, "measured": ["Measured on SiO2 (amorphous): electron affinity 0.9 eV (298 K).", "Measured on SiO2 (amorphous): electron affinity 0.9 eV (300 K, approximate).", "Measured on SiO2 (amorphous): ionisation energy 9.4 eV.", "Measured on SiO2 (phase not stated): mean surface energy 0.287 J/m².", "Measured on SiO2 (amorphous): mean surface energy 0.259 J/m² (296 K, surface enthalpy, dried precipitated silica gel, heat of solution calorimetry).", "Measured on SiO2 (amorphous, fused silica): mean surface energy 0.3 J/m² (approximate, solid-vapour)."], "ground_state": {"method": "r²SCAN", "program": "dft", "energy_above_hull_meV_per_atom": 21, "magnetic_order": "none"}, "notes_on_the_results": {"notes": ["The face's states suggest that broken Si–O bonds are left dangling, and a face that rebonds can have a far lower energy and other band edges.", "The gap is wider than any in our tests, so the band edges may be off by more than in those.", "The surface stress isn't converged with thickness: a thinner slab gives -0.4 N/m.", "The remaining notes are on the crystal's structure and ground state.", "The crystal lies 21 meV per atom above another structure of this formula, a measured one (COD 9005017) in space group P3_221."]}, "run_times": {"this_property": ["The learned potential PET-OMat, first guess at the structure, which DFT may not use (36 atoms): 13 s on 4 vCPUs (Intel Xeon).", "The learned potential PET-OMat, screening and relaxations of candidate slabs, 4 runs (at most 128 atoms): from 2.0 min (1 face) to 19 min (14 faces) on 16 vCPUs, summing to 27 min.", "r²SCAN single point, 17 runs: from 6 s (36 atoms, 3×3×3 k-mesh) to 5.8 min (144 atoms, 28 k-points, cell with vacuum) on 16 vCPUs, summing to 29 min.", "r²SCAN relaxation in a fixed cell, 7 runs (cell with vacuum): from 57 s (108 atoms, 4 k-points, 9 steps) to 8.2 min (108 atoms, 20 k-points, 17 steps) on 16 vCPUs, summing to 19 min.", "r²SCAN single point with band energies, 3 runs (cell with vacuum): from 64 s (108 atoms, 9 k-points, bands at 10 k-points) to 5.0 min (108 atoms, 42 k-points, bands at 17 k-points) on 16 vCPUs (AMD EPYC), summing to 9.0 min.", "r²SCAN single point with band energies, 2 runs (36 atoms, bands at 1 k-point): 19 s (8 k-points) and 24 s (12 k-points) on 4 vCPUs (Intel Xeon).", "HSE06 single point with band energies (36 atoms, 8 k-points, bands at 1 k-point): 14 s on 16 vCPUs (AMD EPYC).", "HSE06 single point (72 atoms, 4 k-points, cell with vacuum): 50 s on 16 vCPUs (AMD EPYC).", "Together these used 23 vCPU-hours.", "These runs were for 4 cuts of its faces together."]}}